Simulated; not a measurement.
{"formula": "Mg2Ga2SeS4", "space_group": "P-3m1", "property": "surface energy and band edges", "of": {"face": "(0 0 0 1)", "termination": "S, with Ga at 0.97 Å beneath it as cut"}, "method": {"name": "r²SCAN+rVV10 on a slab, with HSE06 for the band edges that are marked so", "program": "dft", "known_error": "In our tests on ten faces, ionisation energies were on average 0.4 eV off in HSE06 and 0.8 in r²SCAN, and up to 1.1 and 1.7 too low (MgO), and seven faces' affinities 0.3 and 0.4 eV off on average, and up to 0.9 and 1.2; the surface energy is untested."}, "notes": ["Layers, chains or molecules can stay where the learned potential left them, with forces under the limit, so the outer atoms' moves are unsure.", "The cut breaks no bond between nearest neighbours.", "The slab is bare and stoichiometric. A learned potential (PET-OMat) chose its cut and starting positions, from which r²SCAN+rVV10 relaxed it, with its middle held. A reconstruction may have been missed."], "caution": "The crystal's structure or ground state is in some doubt; see the notes after the results.", "values": {"surface_energy_J_per_m2": 0.13, "cleavage_energy_meV_per_A2": 16.2, "ionisation_energy_eV": 5.08, "electron_affinity_eV": 4.19, "ionisation_energy_hse06_eV": 5.28, "electron_affinity_hse06_eV": 3.94, "gap_at_face_eV": 0.89, "tensile_surface_stress_averaged_over_directions_N_per_m": 0.1, "outer_atoms_move_out_from_slab_middle_A": {"S": 0.01}}, "structure": {"cell": {"a": 3.734, "c": 15.343}, "sites": [["Mg", "2d", "1/3", "2/3", 0.1056], ["Ga", "2d", "1/3", "2/3", 0.6661], ["Se", "1a", 0, 0, 0], ["S", "2d", "1/3", "2/3", 0.3971], ["S", "2d", "1/3", "2/3", 0.8084]], "relaxed_in": "r²SCAN+rVV10", "starting_structure": "a calculated one, made by putting other elements into a structure from the Materials Project or the Crystallography Open Database and relaxing it with the learned potential PET-OMat", "slab": {"atoms": 18, "thickness_A": 30.7, "surface_cell": {"a": 3.73, "b": 3.73, "gamma": 120.0}}}, "ground_state": {"method": "r²SCAN+rVV10", "program": "dft", "energy_above_hull_meV_per_atom": 42, "magnetic_order": "none"}, "notes_on_the_results": {"notes": ["The remaining notes are on the crystal's structure and ground state.", "At its size, the gap in r²SCAN+rVV10 is typically 20 to 40% too narrow, by our tests, and can be under half the real one."]}, "run_times": {"this_property": ["The learned potential PET-OMat, first guess at the structure, which DFT may not use (9 atoms): 13 s on 4 vCPUs (AMD EPYC).", "The learned potential PET-OMat, screening and relaxations of candidate slabs (at most 128 atoms, 14 faces): 3.1 min on 16 vCPUs (Intel Xeon).", "r²SCAN+rVV10 relaxation in a fixed cell (9 atoms, 36 k-points, cell with vacuum, 4 steps): 5 s on 4 vCPUs (Intel Xeon 6975P-C).", "r²SCAN+rVV10 relaxation in a fixed cell (18 atoms, 36 k-points, cell with vacuum, 2 steps): 9 s on 16 vCPUs (AMD EPYC).", "r²SCAN+rVV10 single point, 4 runs: from 5 s (9 atoms, 64 k-points, cell with vacuum) to 17 s (18 atoms, 64 k-points, cell with vacuum) on 4 vCPUs, summing to 41 s.", "r²SCAN+rVV10 single point with band energies (18 atoms, 64 k-points, bands at 16 k-points, cell with vacuum): 8 s on 16 vCPUs (AMD EPYC).", "r²SCAN+rVV10 single point with band energies, 2 runs (9 atoms, bands at 1 k-point): 7 s (98 k-points) and 8 s (144 k-points) on 4 vCPUs (AMD EPYC).", "HSE06 single point (9 atoms, 98 k-points): 26 s on 16 vCPUs (Intel Xeon).", "HSE06 single point (9 atoms, 25 k-points, cell with vacuum): 10 s on 16 vCPUs (AMD EPYC).", "Together these used 69 vCPU-minutes."]}}